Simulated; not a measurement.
{"formula": "Ga2O3", "space_group": "R-3c", "property": "a dopant's or impurity's charge states, levels and formation energy", "of": {"defect": "interstitial Ta"}, "series": ["Guests between the atoms in Ga2O3 (R-3c)", "Ta between the atoms in different crystals"], "results": {"r²SCAN": {"method": {"name": "r²SCAN supercell at one k-point, searched from several starting structures in PBEsol, with more supplied afterwards, corrected for its size, and set against HSE06's band edges, with the energies of the states that are stable or nearly so from a larger supercell of 190 atoms", "program": "VASP 6.6.1 for the supercells and the alignment of the band edges, and our DFT code for the host's permittivities, gap in HSE06 and competing phases, with our own scripts for the search, the relaxations and the size correction", "known_error": "As it's run here, against 10 measured levels of interstitials (all in Si or Ge), this method was 0.08 eV off on average, or 7% of the gap (18% at worst), where guessing mid-gap is 27% off. Any that it didn't find in the gap (2) count as at its edge. That passed our mark. As it's run here, against 33 measured levels of 4d and 5d metals on a site (21 in Si or Ge), this method was 0.18 eV off on average, or 14% of the gap (35% at worst), and mostly too high, where guessing mid-gap is 26% off. Any that it didn't find in the gap (5) count as at its edge. That passed our mark. The tests of the method as it's run here weren't blind: the calculation, and our rules for which values count, were refined after results on those cases had been seen, though nothing was fitted to them. Formation energies were checked only for 8 interstitial 3d metals in Si, and were 0.43 eV (16%) from measured ones on average, and mostly too low.", "formation_energies": "They are VASP's, all lowered by 0.46 eV, which is our DFT code's difference from it on single points at a charge of +5, each with its own elements. That is because VASP's PAW files here are lighter. At a charge of +3 the shifted energy still lies about 0.13 eV below our DFT code's. The codes' difference can change with the guest's valence and bonds, so at another charge most of that shift may not apply."}, "values": {"host_band_gap_in_HSE06_eV": 4.64, "stable_charges": [5, 3, 2, 1, 0], "further_charges_may_be_stable": true, "transition_levels": [{"charges": "+5/+3", "above_valence_band_eV": 3.43, "below_conduction_band_eV": 1.21}, {"charges": "+3/+2", "rests_on": "a hydrogen-like model with r²SCAN's band mass", "above_valence_band_eV": 4.48, "below_conduction_band_eV": 0.16, "kind": "shallow donor"}, {"charges": "+2/+1", "rests_on": "a hydrogen-like model with r²SCAN's band mass", "above_valence_band_eV": 4.57, "below_conduction_band_eV": 0.07, "kind": "shallow donor"}, {"charges": "+1/0", "rests_on": "a hydrogen-like model with r²SCAN's band mass", "above_valence_band_eV": 4.62, "below_conduction_band_eV": 0.02, "kind": "shallow donor"}], "formation_energy_with_fermi_level_at_valence_band_top_eV": {"+5": -11.25, "+4": -7.51, "+3": -4.39, "+2": 0.09, "+1": 4.66, "0": 9.28}, "formation_energy_with_fermi_level_in_mid_gap_eV": 0.34, "growth_for_these_energies": {"favours_the_defect": "most", "chemical_potentials_from_elements_at_0_K_eV": {"Ta": -2.61}, "in_equilibrium_with": ["solid GaO from our own calculations", "solid GaTaO₄ (structure by analogy)"]}, "capture_of_a_carrier": {"charge_before": 3, "captures": "hole", "zero_phonon_line_eV": 3.12, "relaxation_energy_eV": 1.1, "mean_phonon_energy_meV": 63, "huang_rhys_factor": 17.5, "classical_barrier_to_nonradiative_capture_eV": 0.93, "emission_peak_if_radiative_eV": 2.02, "emission_width_at_300_K_eV": 0.68}}, "bader_charges": {"method": "Bader's partition of r²SCAN's density in our DFT code, on VASP's structures and spins, in units of e. They are usually much smaller than formal charges.", "by_the_cell's_charge": {"+5": {"guest": 3.05, "nearest_neighbours": [{"element": "O", "count": 6, "mean_charge": -1.3, "in_the_perfect_crystal": -1.34}]}, "+3": {"guest": 2.4, "nearest_neighbours": [{"element": "O", "count": 6, "mean_charge": -1.3, "in_the_perfect_crystal": -1.34}]}}}, "second_code": {"method": "Our DFT code repeated the stable states in r²SCAN as single points on VASP's structures and spins, with its own PAW files and its own energies of the elements. It then searched each for a lower electronic state, with the spin free and the atoms held. The structures, the band edges, any change in a larger supercell and any hydrogen-like estimate are taken from the first calculation, so those aren't checked.", "levels_above_valence_band": {"(+5/+3)": {"VASP_eV": 3.43, "dft_eV": 3.5, "difference_as_percent_of_the_gap": 1.4}}, "formation_energy_from_the_elements_in_mid_gap": {"dft_eV": -2.26, "difference_as_percent": -25.2}, "search_by_charge": {"+5": "It found no state more than 0.05 eV lower.", "+3": "It found no state more than 0.05 eV lower."}}, "g0w0": {"method": "Our DFT code ran G₀W₀ from r²SCAN, without spin–orbit coupling, on the host's own cell, with a k-mesh of 3×3×3, and on the defect's closed shells, with the supercell's 80 sites and one k-point. A closed shell's quasiparticle gives the level with the atoms held, and our own code corrects that for the cell's size, taking its charge as a point. VASP's energy of the relaxation that follows is added where an electron leaves, and subtracted where one arrives. A level that takes several electrons at once is the mean of its steps. These levels weren't converged in the cell's size or checked against measurements, and a d or f level can depend strongly on the functional from which G₀W₀ starts.", "host's_gap_eV": 5.32, "levels": {"(+5/+3)": {"r²SCAN's_level_as_percent_of_HSE06's_gap": 74, "G₀W₀'s_level_above_its_valence_band_eV": 3.75, "as_percent_of_its_gap": 71, "steps": [{"from_charge": 5, "to_charge": 4, "G₀W₀'s_level_with_the_atoms_held_eV": 4.76, "r²SCAN's_relaxation_energy_eV": 0.87, "change_in_a_larger_supercell_eV": 0.21}, {"from_charge": 3, "to_charge": 4, "G₀W₀'s_level_with_the_atoms_held_eV": 2.34, "r²SCAN's_relaxation_energy_eV": 1.1, "change_in_a_larger_supercell_eV": -0.03}]}}}}, "HSE06": {"method": {"name": "HSE06 supercell at one k-point, with the atoms relaxed from where r²SCAN left them after a search in PBEsol, and from the structures that were supplied afterwards, and corrected for its size, with r²SCAN's changes of energy in a larger supercell of 190 atoms", "program": "Our DFT code, after the semilocal runs in VASP 6.6.1, with our own scripts for the search, the relaxations and the size correction", "known_error": "As it's run here, against 9 measured levels of interstitials (all in Si or Ge), this method was 0.13 eV off on average, or 12% of the gap (28% at worst), where guessing mid-gap is 26% off. Any that it didn't find in the gap (2) count as at its edge. That missed our pass mark, since it lacked over a fifth of the levels. It gave no value for 1 more. As it's run here, against 33 measured levels of 4d and 5d metals on a site (21 in Si or Ge), this method was 0.12 eV off on average, or 10% of the gap (32% at worst), and mostly too high, where guessing mid-gap is 26% off. Any that it didn't find in the gap (6) count as at its edge. That passed our mark. The tests of the method as it's run here weren't blind: the calculation, and our rules for which values count, were refined after results on those cases had been seen, though nothing was fitted to them."}, "values": {"host_band_gap_eV": 4.64, "stable_charges": [5, 3, 2, 1, 0], "further_charges_may_be_stable": true, "transition_levels": [{"charges": "+5/+3", "above_valence_band_eV": 3.54, "below_conduction_band_eV": 1.1}, {"charges": "+3/+2", "rests_on": "a hydrogen-like model with r²SCAN's band mass", "above_valence_band_eV": 4.48, "below_conduction_band_eV": 0.16, "kind": "shallow donor"}, {"charges": "+2/+1", "rests_on": "a hydrogen-like model with r²SCAN's band mass", "above_valence_band_eV": 4.57, "below_conduction_band_eV": 0.07, "kind": "shallow donor"}, {"charges": "+1/0", "rests_on": "a hydrogen-like model with r²SCAN's band mass", "above_valence_band_eV": 4.62, "below_conduction_band_eV": 0.02, "kind": "shallow donor"}]}}, "DD-RSH-CAM": {"method": {"name": "DD-RSH-CAM supercell at one k-point, with the atoms relaxed from where r²SCAN left them after a search in PBEsol, and from the structures that were supplied afterwards, and corrected for its size, with r²SCAN's changes of energy in a larger supercell of 190 atoms", "program": "Our DFT code, after the semilocal runs in VASP 6.6.1, with our own scripts for the search, the relaxations and the size correction", "known_error": "As it's run here, against 9 measured levels of interstitials (all in Si or Ge), this method was 0.23 eV off on average, or 20% of the gap (54% at worst), and mostly too high, where guessing mid-gap is 26% off. Any that it didn't find in the gap (2) count as at its edge. That missed our pass mark, since it lacked over a fifth of the levels. It gave no value for 1 more. As it's run here, against 31 measured levels of 4d and 5d metals on a site (21 in Si or Ge), this method was 0.17 eV off on average, or 13% of the gap (32% at worst), and mostly too high, where guessing mid-gap is 25% off. Any that it didn't find in the gap (6) count as at its edge. That passed our mark. It gave no value for 2 more. The tests of the method as it's run here weren't blind: the calculation, and our rules for which values count, were refined after results on those cases had been seen, though nothing was fitted to them."}, "values": {"host_band_gap_eV": 5.89, "stable_charges": null, "transition_levels": [{"charges": "+5/+3", "above_valence_band_eV": 4.44, "below_conduction_band_eV": 1.45}, {"charges": "+3/+2", "above_valence_band_eV": 5.67, "below_conduction_band_eV": 0.23}, {"charges": "+2/+1", "above_valence_band_eV": null, "below_conduction_band_eV": null}, {"charges": "+1/0", "above_valence_band_eV": null, "below_conduction_band_eV": null}]}}}, "formation_energy_from_the_elements_in_mid_gap": {"about": "The guest comes from its element at 0 K, and any atom that it replaces returns to its own, so no compound limits their chemical potentials. The Fermi level is in the middle of HSE06's gap, and each method has its own lowest charge there. The elements have r²SCAN's structures and magnetic orders in each method, but for weak moments and moves worth under 0.05 eV, and any change that r²SCAN found in a larger supercell is added in each. Unless it's noted otherwise, the r²SCAN and rev-vdW-DF2 values are VASP's, shifted by our DFT code's difference from it on single points in r²SCAN. The HSE06 value comes from the same code and supercells as its levels, with no dispersion forces. The rev-vdW-DF2 value comes from single points in VASP on r²SCAN's structures and spins, at each charge within 0.5 eV of the lowest in r²SCAN. HSE06's and rev-vdW-DF2's formation energies haven't been checked against measurements. HSE06's value rests on elemental Ta, and a hybrid is poorly suited to a metal with partly filled d bands. The shift of VASP's values is 0.46 eV downwards.", "r²SCAN": {"program": "VASP, shifted towards our DFT code", "charge": 5, "energy_eV": -2.26}, "HSE06": {"program": "our DFT code", "charge": 5, "energy_eV": -2.33, "by_charge_with_fermi_level_at_valence_band_top_eV": {"+5": -13.93, "+3": -6.85}}, "rev-vdW-DF2": {"program": "VASP, shifted towards our DFT code", "charge": 5, "energy_eV": -1.91}, "agreement": {"on_the_sign": "they agree", "spread_eV": 0.42, "spread_as_percent_of_the_mean_size": 19}}, "explaining_quantities": {"about": "These are for the first supercell, and the charges that came out stable, except those whose energy is only an estimate. Each functional relaxes from the last one's structure, and stops once it's predicted to gain under 8 meV more (16 in r²SCAN, after its first step), so distances may be a few hundredths of an Å off its own minimum, or still the last one's. One k-point can split bonds that should be equal, by as much as 6% for a soft centre in a narrow gap, and so a splitting of that size doesn't show a real distortion. A guest's move off its site may be false too. Orbitals are Kohn–Sham ones at the supercell's one k-point, which misses the band edges, and count from that functional's own valence-band top with no correction for the cell's charge, so they aren't transition levels. The nearest atoms needn't all be bonded.", "host_band_edges_on_r²SCAN's_structure_with_the_mean_potentials_aligned": {"r²SCAN": {"valence_band_top_eV": 0.0, "conduction_band_bottom_eV": 3.54}, "HSE06": {"valence_band_top_eV": -0.8, "conduction_band_bottom_eV": 3.83}}, "host_static_permittivity_in_r²SCAN_principal_values": [12.3, 12.3, 18.1], "r²SCAN": {"moments_and_shares": "within VASP's atomic spheres", "by_charge": {"+5": {"nearest_atoms_Å": {"O": [1.86, 1.92, 1.98, 2.0, 2.05, 2.21]}, "largest_move_of_a_host_atom_Å": 2.96, "the_cell's_moment_μB": 0, "highest_filled_orbital": {"eV": -0.24, "percent_on_the_guest": 0}, "lowest_empty_orbital": {"eV": 4.23, "percent_on_the_guest": 70}}, "+3": {"nearest_atoms_Å": {"O": [1.9, 1.9, 1.91, 2.3, 2.3, 2.3]}, "largest_move_of_a_host_atom_Å": 1.82, "the_cell's_moment_μB": 0, "highest_filled_orbital": {"eV": 2.78, "percent_on_the_guest": 34}, "lowest_empty_orbital": {"eV": 4.68, "percent_on_the_guest": 3}}}}, "HSE06": {"moments_and_shares": "Hirshfeld's and Voronoi's, in our DFT code", "by_charge": {"+5": {"nearest_atoms_Å": {"O": [1.85, 1.9, 1.97, 1.99, 2.04, 2.2]}, "largest_move_of_a_host_atom_Å": 2.96, "the_cell's_moment_μB": 0, "highest_filled_orbital": {"eV": -0.24, "percent_on_the_guest": 0}, "lowest_empty_orbital": {"eV": 5.54, "percent_on_the_guest": 11}}, "+3": {"nearest_atoms_Å": {"O": [1.9, 1.9, 1.9, 2.3, 2.3, 2.3]}, "largest_move_of_a_host_atom_Å": 1.82, "the_cell's_moment_μB": 0, "highest_filled_orbital": {"eV": 3.13, "percent_on_the_guest": 28}, "lowest_empty_orbital": {"eV": 5.82, "percent_on_the_guest": 2}}}}, "DD-RSH-CAM": {"moments_and_shares": "Hirshfeld's and Voronoi's, in our DFT code", "by_charge": {"+5": {"is_settled": false, "nearest_atoms_Å": {"O": [1.86, 1.91, 1.96, 1.99, 2.04, 2.19]}, "largest_move_of_a_host_atom_Å": 2.95, "the_cell's_moment_μB": 0, "highest_filled_orbital": {"eV": -0.26, "percent_on_the_guest": 0}, "lowest_empty_orbital": {"eV": 6.86, "percent_on_the_guest": 10}}, "+3": {"is_settled": false, "nearest_atoms_Å": {"O": [1.9, 1.9, 1.9, 2.3, 2.3, 2.3]}, "largest_move_of_a_host_atom_Å": 1.82, "the_cell's_moment_μB": 0, "highest_filled_orbital": {"eV": 3.56, "percent_on_the_guest": 30}, "lowest_empty_orbital": {"eV": 7.14, "percent_on_the_guest": 2}}, "+2": {"is_settled": false, "nearest_atoms_Å": {"O": [2.05, 2.06, 2.08, 2.13, 2.14, 2.14], "Ga": [2.36]}, "largest_move_of_a_host_atom_Å": 0.68, "the_cell's_moment_μB": 1, "moment_on_the_guest_μB": 0.73, "highest_filled_orbital": {"eV": 4.74, "percent_on_the_guest": 61}, "lowest_empty_orbital": {"eV": 7.16, "percent_on_the_guest": 2}}}}}, "structure": {"host": {"relaxed_in": "r²SCAN", "relaxed_by": "our DFT code", "cell": {"a": 4.986, "c": 13.444}, "sites": [["Ga", "12c", 0, 0, 0.1446], ["O", "18e", 0.3036, 0, 0.25]], "starting_structure": "a measured one from the Crystallography Open Database"}, "defect_in_r²SCAN": {"supercell_vectors_Å": [[-4.986, -8.635, 0.0], [-9.971, 0.0, 0.0], [-4.986, -2.878, -8.962]], "the_16_nearest_atoms_from_the_guest_by_charge_Å": {"+5": [["O", -0.81, 1.44, 0.86], ["O", 1.72, -0.23, 0.81], ["O", -0.79, -1.61, 0.84], ["O", 0.75, 1.2, -1.41], ["O", -1.48, -0.16, -1.41], ["O", 0.79, -1.54, -1.38], ["Ga", 0.03, 2.9, -0.63], ["Ga", 0.01, -0.1, -2.99], ["Ga", 0.03, -3.05, -0.29], ["Ga", -2.62, -1.56, -0.63], ["Ga", 2.63, -1.57, -0.65], ["O", 1.47, 2.73, 0.82], ["O", -3.21, -0.27, 0.82], ["Ga", 2.52, 1.38, 1.69], ["Ga", -2.56, 1.34, 1.7], ["O", 1.62, -2.94, 0.84]], "+3": [["O", -1.84, -0.01, 0.5], ["O", 0.91, 1.6, 0.51], ["O", 0.93, -1.58, 0.51], ["O", -0.88, 1.4, -1.59], ["O", -0.78, -1.47, -1.59], ["O", 1.65, 0.05, -1.6], ["Ga", 0.0, 0.0, 2.46], ["Ga", 0.0, 0.0, -2.63], ["Ga", -2.61, 1.51, -0.29], ["Ga", 0.0, -3.01, -0.29], ["Ga", 2.61, 1.5, -0.29], ["Ga", 0.0, 2.96, 1.49], ["Ga", -2.56, -1.48, 1.49], ["Ga", 2.56, -1.48, 1.49], ["O", -0.75, 1.65, 2.93], ["O", -1.05, -1.48, 2.93]]}}}, "notes": {"on all the methods": ["Charges from +5 to +1 were calculated, in a supercell of 80 atoms whose images lie 10.0 Å apart. There, at one mean-value k-point, away from Γ, VASP relaxed 74 defect structures with PBEsol, and then, with r²SCAN, the best at each charge that the defect held. A relaxation stops, often at its first step in the second functional, once it is predicted to gain under 4 meV more in the first or 8 meV in the second (16 after its first step), and that gain is counted. One that runs out of steps may have up to 50 meV left. The size correction (after Kumagai and Oba) uses a static permittivity of 12.3 to 18.1 by axis. Of the structures in PBEsol, 48 began from random places, at charges of +5, +4, +3 and +2, and one of these came to no usable end. Where PBEsol left other forms near the best there, the lowest few were relaxed in r²SCAN too. Last, six in PBEsol began from the best structure of a nearby charge. That stage found no clearly lower state that is counted. Since the first supercell's size can decide between close structures, one more of them, at a charge of +4, was relaxed in r²SCAN in a larger one too. No clearly lower state came of that. After all that, one more structure was supplied, since other runs of ours suggested a lower state or a further stable charge. At +5 there was one that we had reached by relaxations, at this charge or others, from a structure that our searches by DFT had found for another guest in this crystal. That one was relaxed in r²SCAN in the first supercell and, if it was sound there, in the larger one, which decides. That lowered r²SCAN's own state by 0.59 eV at +5. Each form that we had reached so was also tried in PBEsol at any nearby charge where it seemed promising, and only the best were supplied.", "But for what was supplied, only its likeliest places and some random ones were calculated, so a lower one may have been missed.", "A guest that takes a host atom's site, and leaves that atom between the others, can count as this defect too, but the search often misses such forms. The values aren't compared with those of the two as separate defects, which may cost less.", "At a charge of +5 it has in effect taken one Ga's site in the first supercell, so the atom without a site is the host's.", "Only the nearest neighbours are listed, so longer bonds may be left out.", "Every value leaves out spin–orbit coupling, which in r²SCAN hardly changes the host's gap. It is strong in the 5d shell of Ta, so any level or spin that involves that shell is less sure.", "The host was relaxed with its symmetry kept. On a coarser k-mesh that both codes took, VASP's gap with the supercell's PAW files differs from our DFT code's in HSE06 by −0.019 eV (−0.4%), and in DD-RSH-CAM by −0.041 eV (−0.7%). The conduction-band bottom is set by our DFT code's gap, so depths below it from VASP's cells would change by as much against VASP's own.", "DD-RSH-CAM's share of exact exchange comes from the electronic permittivity in r²SCAN, and wasn't made self-consistent. Fitted to the screening in the random-phase approximation on r²SCAN's bands, its inverse range is 1.53 Å⁻¹.", "The search can still miss a lower structure. In 91 settled defects of a random sample, twelve further random starting structures at each charge that they held lowered the least energy at some Fermi level by over 0.1 eV in 11, in r²SCAN's first supercell. The median of those falls was 0.4 eV (17% of the gap), and the largest 1.9 eV. Counting unstable charges too, 27 of 424 states fell by over 0.1 eV. This record's values include no such further random structures.", "To scale any error here, 0.1 eV is 2.2% of this crystal's gap in HSE06. The tests and other runs of ours that the methods' notes cite mostly used earlier builds of the programs."], "on r²SCAN": ["Aligned by the mean electrostatic potential, HSE06's valence-band top lies 0.80 eV below r²SCAN's, and its conduction-band bottom 0.29 eV above r²SCAN's, whose gap is 3.54 eV with the supercell's settings. Unless it is said below, a deep level stays put while those edges move, so its depth changes by that edge's shift.", "With r²SCAN, VASP also relaxed the states that are stable or nearly so in a larger supercell, of 190 atoms whose images lie 13.3 Å apart, and corrected them likewise. That changed their energies by −0.25 eV at +5, −0.04 eV at +4 and −0.07 eV at +3. The results include those changes, while the structures and the relaxation that follows a capture are the first cell's. Any other charge takes the change of the nearest one that was repeated. Counting from the valence-band top, the first cell alone gave (+5/+3) at 3.34 eV; (+3/+2) shallow, about 0.16 eV from the conduction-band bottom by a hydrogen-like model; (+2/+1) shallow, about 0.071 eV from the conduction-band bottom by a hydrogen-like model; (+1/0) shallow, about 0.018 eV from the conduction-band bottom by a hydrogen-like model. A still larger cell might move the formation energy by up to as much again, either way.", "The level (+5/+3) takes more than one electron at once (negative U), and there the charge +4 lies 0.31 eV higher. The level (+3/+2) is shallow: no deeper state of its electron was found by a search that began in PBEsol, and a hydrogen-like model with a calculated band mass of 0.26 free-electron masses binds it by roughly 0.16 eV. The level (+2/+1) is shallow: no deeper state of its electron was found by a search that began in PBEsol, and a hydrogen-like model with a calculated band mass of 0.26 free-electron masses binds it by roughly 0.071 eV. The level (+1/0) is shallow: no supercell had that charge, and a hydrogen-like model with a calculated band mass of 0.26 free-electron masses binds it by roughly 0.018 eV.", "At a charge of +3, it has 6 O at 1.90 to 2.30 Å, and one Ga atom has moved 1.8 Å away from it. At a charge of +5, it has 6 O at 1.86 to 2.21 Å, and one Ga atom has moved 3.0 Å away from it.", "From its element at 0 K, whatever else that would form, it costs 2.61 eV less.", "At a charge of +3 the defect can capture a hole from the valence-band top, which frees 3.12 eV. The atoms then move, by 2.1 amu^½ Å in mass-weighted distance, and give 1.10 eV to phonons, so the emission peaks at 2.02 eV. Of that relaxation, 0.34 eV is the correction for the cell's size, mostly for the ions' polarisation beyond it. The motion and its forces are only those within the cell. By the forces that set off that motion, the phonons' mean energy is 63 meV, and so the Huang–Rhys factor is 18. That makes the band 0.62 eV wide at half its height in the cold, and 0.68 eV at 300 K. The two states' parabolas cross 0.93 eV up, which is the classical barrier to capture without light. Any error in HSE06's gap passes into these energies. This capture is at the level (+4/+3), 3.12 eV above the valence-band top and 1.52 eV below the conduction-band bottom. That isn't among the levels above, since the state at a charge of +4 misses being stable by 0.31 eV where it comes nearest. In that state, with one unpaired electron and 63% of the atoms' spin on one Ta and one Ga, it has 6 O at 1.90 to 2.20 Å, and one Ga atom has moved 1.9 Å away from it. Stiff modes rule the phonons' mean energy, so the Huang–Rhys factor is a lower bound. This isn't the light of a transition within Ta's own d or f shells, which wasn't calculated. The hole is taken from its band's edge, though by this method it first traps itself in this crystal, by 0.56 eV, which would lower the zero-phonon line by as much. In our tests of an earlier version of this method in GaN, emission peaks were 0.15 to 0.9 eV too low, or 4 to 26% of its gap.", "Where Ta has a partly filled d or f shell, its levels are less sure, since r²SCAN misplaces such a shell. No run was made at a charge of 0, so a deeper state there isn't ruled out. No run was made at a negative charge, since the search stops where PBEsol shows no level of the defect's own for more electrons, so such a state isn't ruled out. At a charge of +5 the correction for the cell's size is 4.6 eV. It takes the charge as a point, and hasn't been tested here at so high a charge, so what rests on that state is less sure than usual. No search was made for a distortion that traps its electron on the host's atoms, and one so light is taken to stay free.", "O₂ is taken as no richer than at 1000 K and 1 bar, and all else is at 0 K. With the Fermi level less than 2.25 eV above the valence-band top its energy is below zero, so it would form until it had pushed the Fermi level back.", "The size correction reaches 4.6 eV in the first supercell, so the energy at a charge of +5, +4 and +3 is less sure. HSE06 often makes so wide a gap too narrow, by a few tenths of an eV or, in the widest, by over 2 eV, so levels may lie further from one edge or both than is given, and one just inside the true gap may be missed. The edges' error also passes into the formation energies of charged states, and of those with a shallow or localised carrier.", "The chemical potentials rest on energies at 0 K in r²SCAN, by our DFT code, of the elements, the host and any competing phases, each relaxed within its symmetry and searched for lower magnetic states in small cells. Those phases were picked from lists of known and predicted crystals by earlier calculations and learned potentials' estimates, so one may have been missed. Unmeasured cells that seem to be only the host with a little of the guest weren't counted.", "The potentials depend on a compound of which our lists have no measured structure. If it isn't really so stable, the defect would usually cost less.", "By these energies, which may misrank them, this crystal lies at least 17 meV per atom above another form of its formula. Competing phases that are at least four fifths that formula were raised by as much for that part of their atoms, or that difference would count many times over."], "on HSE06": ["Our DFT code then relaxed the perfect cell and seven of the defect's structures in HSE06, on the same lattice. The perfect cell's atoms hardly moved. The valence-band top and the gap of 4.64 eV are HSE06's by our DFT code for the crystal's own cell, whose atoms were relaxed likewise, but on a k-mesh and with its symmetry kept. That hardly changed the gap.", "At each structure's end our DFT code searched for a lower electronic state, with the net spin free. The atoms were held in that search, so it can miss a state that is lower only once they have moved. At a charge of +1 it found a state 0.26 eV lower, with a net moment of 0.0 μB, which isn't counted, since a carrier is in a band or a wide orbital there, which gains too much by exchange with itself in so small a cell.", "Last, this hybrid relaxed the defect straight from each supplied structure. At +5 that gave the state that counts, whose gain on relaxing is from there.", "With r²SCAN, VASP also relaxed the states that are stable or nearly so in a larger supercell, of 190 atoms whose images lie 13.3 Å apart, and corrected them likewise. That changed their energies by −0.25 eV at +5, −0.04 eV at +4 and −0.07 eV at +3. HSE06 wasn't run in that cell, and its energies at those charges are given the same changes. Any other charge takes the change of the nearest one that was repeated.", "As the Fermi level rises through the gap, the defect's charge goes from +5 to +3, then +2, then +1, then 0. (+5/+3) lies 3.54 eV above the valence-band top and 1.10 eV below the conduction-band bottom. It takes more than one electron at once (negative U), and there the charge +4 lies 0.38 eV higher. (+3/+2) is shallow: no deeper state of its electron was found, and a hydrogen-like model with a calculated band mass of 0.26 free-electron masses binds it by roughly 0.16 eV. (+2/+1) is shallow: no deeper state of its electron was found, and a hydrogen-like model with a calculated band mass of 0.26 free-electron masses binds it by roughly 0.071 eV. (+1/0) is shallow: no supercell had that charge, and a hydrogen-like model with a calculated band mass of 0.26 free-electron masses binds it by roughly 0.018 eV. No negative state was found to be stable in the gap.", "Counting from the valence-band top, the study from r²SCAN's energies, in the same gap, has (+5/+3) at 3.43 eV; (+3/+2) shallow, about 0.16 eV from the conduction-band bottom by a hydrogen-like model; (+2/+1) shallow, about 0.071 eV from the conduction-band bottom by a hydrogen-like model; (+1/0) shallow, about 0.018 eV from the conduction-band bottom by a hydrogen-like model.", "At a charge of +3, it has 6 O at 1.90 to 2.30 Å, and one Ga atom has moved 1.8 Å away from it. At a charge of +5, it has 6 O at 1.85 to 2.20 Å, and one Ga atom has moved 3.0 Å away from it.", "The defect's own relaxation in HSE06 gained 0.02 eV at +5, 0.02 eV at +4, 0.03 eV at +3, 0.04 eV at +2 and 0.03 eV at +1.", "The following capture's numbers are only for information, and aren't settled, since one of its two states isn't counted as stable. At a charge of +3 the defect can capture a hole from the valence-band top, which frees 3.16 eV. The atoms then move, by 2.1 amu^½ Å in mass-weighted distance, and give 1.25 eV to phonons, so the emission peaks at 1.91 eV. Of that relaxation, 0.37 eV is the correction for the cell's size, mostly for the ions' polarisation beyond it. The motion and its forces are only those within the cell. By the forces that set off that motion, the phonons' mean energy is 64 meV, and so the Huang–Rhys factor is 20. That makes the band 0.67 eV wide at half its height in the cold, and 0.72 eV at 300 K. The two states' parabolas cross 0.73 eV up, which is the classical barrier to capture without light. Any error in HSE06's gap passes into these energies. This capture is at the level (+4/+3), 3.16 eV above the valence-band top and 1.48 eV below the conduction-band bottom. That isn't among the levels above, since the state at a charge of +4 misses being stable by 0.38 eV where it comes nearest. In that state, with one unpaired electron and 59% of the atoms' spin on one Ta and one Ga, it has 6 O at 1.89 to 2.20 Å, and one Ga atom has moved 1.9 Å away from it.", "Where Ta has a partly filled d or f shell, its levels are less sure, since its starting structures and spins come mostly from semilocal functionals, and a hybrid too can misplace such a shell. No run was made at a charge of 0, so a deeper state there isn't ruled out. No run was made at a negative charge, since the search stops where PBEsol shows no level of the defect's own for more electrons, so such a state isn't ruled out. At a charge of +5 the correction for the cell's size is 3.5 eV. It takes the charge as a point, and hasn't been tested here at so high a charge, so what rests on that state is less sure than usual. No search was made for a distortion that traps its electron on the host's atoms, and one so light is taken to stay free.", "A shallow level's depth isn't the hybrid's own, since the model takes the mass and permittivity that the study in r²SCAN used. HSE06 often makes so wide a gap too narrow, by a few tenths of an eV or, in the widest, by over 2 eV, so levels may lie further from one edge or both than is given, and one just inside the true gap may be missed."], "on DD-RSH-CAM": ["Our DFT code then relaxed the perfect cell and seven of the defect's structures in DD-RSH-CAM, on the same lattice. The perfect cell's atoms moved by up to 0.01 Å, which gained 0.00 eV, and the defect's structures were given the same moves beforehand. The valence-band top and the gap of 5.89 eV are DD-RSH-CAM's by our DFT code for the crystal's own cell, whose atoms were relaxed likewise, but on a k-mesh and with its symmetry kept. That hardly changed the gap. DD-RSH-CAM's share of exact exchange falls from 100% at short range to 25% at long range, which is the inverse of the crystal's electronic permittivity, and is half way between at 0.3 Å.", "At each structure's end our DFT code searched for a lower electronic state, with the net spin free. The atoms were held in that search, so it can miss a state that is lower only once they have moved. At a charge of +1 it found a state 0.23 eV lower, with a net moment of 0.0 μB, which isn't counted, since a carrier is in a band or a wide orbital there, which gains too much by exchange with itself in so small a cell.", "Last, this hybrid relaxed the defect straight from each supplied structure. At +5 that gave the state that counts, whose gain on relaxing is from there.", "With r²SCAN, VASP also relaxed the states that are stable or nearly so in a larger supercell, of 190 atoms whose images lie 13.3 Å apart, and corrected them likewise. That changed their energies by −0.25 eV at +5, −0.04 eV at +4 and −0.07 eV at +3. DD-RSH-CAM wasn't run in that cell, and its energies at those charges are given the same changes. Any other charge takes the change of the nearest one that was repeated.", "As the Fermi level rises through the gap, the defect's charge seems to go from +5 to +3, then +2, then +1, then 0. (+5/+3) lies 4.44 eV above the valence-band top and 1.45 eV below the conduction-band bottom. It takes more than one electron at once (negative U), and there the charge +4 lies 0.37 eV higher. (+3/+2) lies 5.67 eV above the valence-band top and 0.23 eV below the conduction-band bottom. (+2/+1) isn't settled: at a charge of +1, a further electron may well be held like the one before it, but this method can't show by how much. (+1/0) isn't settled: at a charge of +1, a further electron may well be held like the one before it, but this method can't show by how much. It isn't known whether the defect can turn negative.", "Counting from the valence-band top, the study from r²SCAN's energies, in HSE06's gap of 4.6 eV, has (+5/+3) at 3.43 eV; (+3/+2) shallow, about 0.16 eV from the conduction-band bottom by a hydrogen-like model; (+2/+1) shallow, about 0.071 eV from the conduction-band bottom by a hydrogen-like model; (+1/0) shallow, about 0.018 eV from the conduction-band bottom by a hydrogen-like model. That puts (+5/+3) 1.21 eV below HSE06's conduction-band bottom.", "At a charge of +3, it has 6 O at 1.90 to 2.30 Å, and one Ga atom has moved 1.8 Å away from it. At a charge of +2, with one unpaired electron and 72% of the atoms' spin on one Ta, it has 6 O at 2.05 to 2.14 Å and 1 Ga at 2.36 Å. At a charge of +5, it has 6 O at 1.86 to 2.19 Å, and one Ga atom has moved 3.0 Å away from it.", "The defect's own relaxation in DD-RSH-CAM gained 0.05 eV at +5, 0.05 eV at +4, 0.06 eV at +3, 0.07 eV at +2 and 0.08 eV at +1.", "The following capture's numbers are only for information, and aren't settled, since one of its two states isn't counted as stable. At a charge of +3 the defect can capture a hole from the valence-band top, which frees 4.07 eV. The atoms then move, by 2.0 amu^½ Å in mass-weighted distance, and give 1.27 eV to phonons, so the emission peaks at 2.80 eV. Of that relaxation, 0.38 eV is the correction for the cell's size, mostly for the ions' polarisation beyond it. The motion and its forces are only those within the cell. By the forces that set off that motion, the phonons' mean energy is 67 meV, and so the Huang–Rhys factor is 19. That makes the band 0.69 eV wide at half its height in the cold, and 0.74 eV at 300 K. The two states' parabolas cross 1.5 eV up, which is the classical barrier to capture without light. Any error in DD-RSH-CAM's gap passes into these energies. This capture is at the level (+4/+3), 4.07 eV above the valence-band top and 1.82 eV below the conduction-band bottom. That isn't among the levels above, since the state at a charge of +4 misses being stable by 0.37 eV where it comes nearest. In that state, with one unpaired electron and 60% of the atoms' spin on one Ta and one Ga, it has 6 O at 1.89 to 2.19 Å, and one Ga atom has moved 1.9 Å away from it.", "Where Ta has a partly filled d or f shell, its levels are less sure, since its starting structures and spins come mostly from semilocal functionals, and a hybrid too can misplace such a shell. At a charge of +5 the correction for the cell's size is 3.6 eV. It takes the charge as a point, and hasn't been tested here at so high a charge, so what rests on that state is less sure than usual.", "These further numbers aren't settled. By DD-RSH-CAM's own states, at +5, +4, +3, +2 and +1, (+2/+1) lies 1.08 eV inside the conduction band. The energy of so spread an electron depends on the cell. At its one k-point, the perfect crystal's lowest empty level lies 1.25 eV above the conduction-band bottom, and the electron gains up to 0.48 eV by exchange with itself.", "In our tests on oxides of Zn, Cd or main-group metals, DD-RSH-CAM's gap was usually wider than the measured one, in nine of them by 0.7 eV on average. So this gap may be too wide, and levels may lie nearer one edge or both than is given."]}, "run_times": ["HSE06 single point, with a search for lower states, in our DFT code (80 atoms): 212 s on 8 vCPUs (AMD EPYC).", "HSE06 relaxation, with a search for lower states, in our DFT code (80 atoms): 111 s on 8 vCPUs (AMD EPYC).", "HSE06 band edges of the host in our DFT code (10 atoms): 11 s on 16 vCPUs (AMD EPYC).", "HSE06 relaxation of the host's own cell in our DFT code (10 atoms): 19 s on 8 vCPUs (AMD EPYC).", "HSE06 relaxation, with a search for lower states, in our DFT code, 6 runs (81 atoms): 14 to 41 s each on one H200.", "DD-RSH-CAM single point, with a search for lower states, in our DFT code (80 atoms): 341 s on 8 vCPUs (AMD EPYC).", "DD-RSH-CAM relaxation, with a search for lower states, in our DFT code (80 atoms): 235 s on 8 vCPUs (AMD EPYC).", "DD-RSH-CAM band edges of the host in our DFT code (10 atoms): 16 s on 16 vCPUs (AMD EPYC).", "DD-RSH-CAM relaxation of the host's own cell in our DFT code (10 atoms): 51 s on 8 vCPUs (AMD EPYC).", "DD-RSH-CAM band edges of the host in our DFT code (10 atoms): 34 s on 8 vCPUs (AMD EPYC).", "DD-RSH-CAM relaxation, with a search for lower states, in our DFT code, 6 runs (81 atoms): 26 to 82 s each on one H200.", "HSE06 relaxation, with a search for lower states, in our DFT code (81 atoms): 15 s on one H100.", "HSE06 single point, with a search for lower states, in our DFT code (81 atoms): 13 s on one H200.", "DD-RSH-CAM relaxation, with a search for lower states, in our DFT code (81 atoms): 26 s on one H100.", "DD-RSH-CAM single point, with a search for lower states, in our DFT code (81 atoms): 24 s on one H200.", "HSE06 single point of a reference in our DFT code (1 atoms): 27 s on 8 vCPUs (AMD EPYC).", "r²SCAN single point, with a search for lower states, in our DFT code, 3 runs (80 to 81 atoms): 33 to 68 s each on 8 vCPUs (AMD EPYC, AMD EPYC 9755).", "r²SCAN single point of a reference in our DFT code (1 atoms): 4 s on 8 vCPUs (AMD EPYC).", "G₀W₀ of the host in our DFT code (10 atoms): 5 s on 16 vCPUs (AMD EPYC).", "G₀W₀ of a doped supercell in our DFT code, 2 runs (81 atoms): 42 to 168 s each on 16 vCPUs (AMD EPYC, Intel Xeon)."]}